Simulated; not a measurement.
{"formula": "La2MnIr3As4", "space_group": "P-4m2", "property": "altermagnetism and spin splitting", "method": {"name": "r²SCAN", "program": "dft", "known_error": "Its classing of a given order agreed with a second analysis for all 137 antiferromagnets in our tests, so it is as sure as the calculated order and structure."}, "notes": ["In the calculated order, spins are opposed in half of the Mn–Mn pairs at 4.35 Å and in all at 6.15 Å. The real crystal's pattern can be another.", "The values leave out spin–orbit coupling.", "The remaining notes are on the crystal's structure and ground state.", "r²SCAN can give a metal moments that are too large, or that the real one lacks, and can choose the wrong order."], "values": {"is_altermagnet": false, "largest_spin_moment_within_a_sphere_μB": 3.8}, "structure": {"cell": {"a": 4.348, "c": 10.078}, "sites": [["La", "2g", 0, 0.5, 0.2582], ["Mn", "1a", 0, 0, 0], ["Ir", "1b", 0.5, 0.5, 0], ["Ir", "2g", 0, 0.5, 0.6134], ["As", "1c", 0.5, 0.5, 0.5], ["As", "1d", 0, 0, 0.5], ["As", "2g", 0, 0.5, 0.8618]], "relaxed_in": "r²SCAN", "starting_structure": "a calculated one from the Alexandria database"}, "ground_state": {"method": "r²SCAN", "program": "dft", "energy_above_hull_meV_per_atom": 85, "magnetic_order": "antiferromagnetic"}, "notes_on_the_results": {"notes": ["It isn't an altermagnet, since a translation takes one spin's atoms to the other's, which makes the two spins' bands the same at every k-point. None of the orders that were searched is one."]}}